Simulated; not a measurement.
{"formula": "Cu2CdSnTe2S2", "space_group": "Fmm2", "property": "point defect", "of": {"defect": "Sb on Sn's site"}, "method": {"name": "HSE06 supercell at one k-point, with the atoms held where r²SCAN+rVV10 left them after a search in PBEsol, and corrected for its size", "program": "VASP 6.6.1, with our DFT code for the band gap and the permittivities, our DFT code for the step to the valence-band top, and pydefect 0.10.1 for the correction", "known_error": "Twenty donors' levels were 0.13 eV from measured ones on average, but the eight deeper than 0.1 eV were 0.3 off and the worst 1.2; those tests had no host whose gap r²SCAN closes. Any check of this hybrid's levels against measurement, here or in the notes, used r²SCAN's step from the supercell's highest filled level to the valence-band top. None was repeated with the hybrid's own step, which is used here. That step is calculated in our DFT code, and is taken to be the same in VASP."}, "notes": ["Charges from +1 to −1 were calculated, in a supercell of 48 atoms whose images lie 11.0 Å apart. There, at one mean-value k-point, away from Γ, VASP relaxed eleven defect structures with PBEsol, and then, with r²SCAN+rVV10, the best at each charge that the defect held. A relaxation stops, often at its first step in the second functional, once it is predicted to gain under 4 meV more in the first or 8 meV in the second, and that gain is counted. One that runs out of steps may have up to 50 meV left. The size correction (after Kumagai and Oba) uses a static permittivity of 12.0 to 13.9 by axis, from our DFT code's perturbation theory with r²SCAN. That functional gives this crystal a direct gap of only 0.06 eV, so the permittivity is a rough one, from a coarse k-mesh that avoids the points of high symmetry.", "Only the nearest neighbours are listed, so longer bonds may be left out.", "The remaining notes are on the crystal's structure and ground state.", "r²SCAN+rVV10 puts Cu's and Ag's filled d levels too high, so such a compound's gap is typically 0.6 to 1.1 eV too narrow, and can close."], "caution": "Some of these results are doubtful; see the notes after them.", "structure": {"cell": {"a": 8.31, "b": 8.333, "c": 11.581}, "sites": [["Cu", "8b", 0.25, 0.25, 0], ["Cd", "4a", 0, 0, 0.2059], ["Sn", "4a", 0, 0, 0.7189], ["Te", "8c", 0, 0.247, 0.3694], ["S", "8d", 0.2372, 0, 0.5879]], "relaxed_in": "r²SCAN+rVV10", "starting_structure": "a calculated one from the Open Quantum Materials Database"}, "values": {"host_band_gap_eV": 0.56, "stable_charges": [1, 0, -1], "transition_levels": [{"charges": "+1/0", "above_valence_band_eV": 0.22, "below_conduction_band_eV": 0.34}, {"charges": "0/-1", "above_valence_band_eV": 0.42, "below_conduction_band_eV": 0.14}]}, "ground_state": {"method": "r²SCAN+rVV10", "program": "our DFT code", "energy_above_hull_meV_per_atom": 58, "magnetic_order": "none"}, "notes_on_the_results": {"notes": ["VASP then ran HSE06 on three of the defect's structures and on the perfect cell, with the atoms held. Those are the states that were stable in r²SCAN or might become so, and the hybrid hasn't tested any other charge. The valence-band top is the perfect cell's highest level, moved by HSE06's own step from its k-point to the true top, and the gap of 0.6 eV is HSE06's by our DFT code. Spin–orbit coupling is left out, and may narrow that gap by up to a few tenths of an eV. The step from the perfect cell's highest filled level to the valence-band top is 0.28 eV, by two HSE06 runs in our DFT code on r²SCAN+rVV10's structures: the perfect supercell at its one k-point, and the crystal's own cell on a k-mesh. Having only one k-point shifts that level, usually downwards through the exact exchange, and counting the step from it cancels that error.", "As the Fermi level rises through the gap, the defect's charge goes from +1 to 0, then −1. (+1/0) lies 0.22 eV above the valence-band top and 0.34 eV below the conduction-band bottom. (0/−1) lies 0.42 eV above the valence-band top and 0.14 eV below the conduction-band bottom.", "Counting from the valence-band top, the study from r²SCAN+rVV10's energies, in the same gap, has (+1/0) at 0.27 eV; (0/−1) at 0.47 eV.", "At a charge of +1, it has 2 S at 2.54 Å and 2 Te at 2.76 Å, where Sn had 2 S at 2.49 Å and 2 Te at 2.73 Å. At a charge of 0, with one unpaired electron and 62% of the atoms' spin on two S, one Te and one Sb, it has 2 S at 2.62 to 2.65 Å and 2 Te at 2.80 Å, where Sn had 2 S at 2.49 Å and 2 Te at 2.73 Å. At a charge of −1, it has 2 S at 2.68 to 2.74 Å and 2 Te at 2.87 Å, where Sn had 2 S at 2.49 Å and 2 Te at 2.73 Å, and lies 0.4 Å off the site.", "Not every starting structure settled in the search for a distortion that traps an electron at a charge of +1, so a lower state at a charge of 0 may have been missed.", "The charge 0 is stable by only 0.10 eV, which is within this method's error, so it may not be stable at all."]}, "run_times": {"this_property": ["Our DFT code, r²SCAN single point, 2 runs (8 atoms): 5 s (4×4×4 k-mesh) and 51 s (432 k-points) on 4 vCPUs.", "Our DFT code, r²SCAN single point with band energies, 4 runs (8 atoms): from 8 s (5×5×5 k-mesh, bands at 4 k-points) to 50 s (245 k-points, bands at 183 k-points) on 4 vCPUs, summing to 96 s.", "Our DFT code, HSE06 single point with band energies, 2 runs (8 atoms, 75 k-points): 56 s (bands at 4 k-points) and 86 s (bands at 2 k-points) on 16 vCPUs.", "Our DFT code, HSE06 single point (8 atoms, 75 k-points): 65 s on 16 vCPUs (Intel Xeon).", "Our DFT code, r²SCAN DFPT permittivity and Born charges with their ground state (8 atoms, 45 k-points): 9.7 min on 4 vCPUs (Intel Xeon Platinum 8488C).", "Our DFT code, r²SCAN DFPT Γ-point phonons with their ground state (8 atoms, 45 k-points): 7.8 min on 16 vCPUs (AMD EPYC).", "pydefect, finite-size charge corrections, 12 runs: 2 to 3 s each on 4 vCPUs, summing to 26 s.", "Our DFT code, HSE06 single point of the perfect supercell for the step to the valence-band top (48 atoms, 1 k-point): 33 s on 16 vCPUs (Intel Xeon).", "Our DFT code, HSE06 single point with band edges for the step to the valence-band top (8 atoms, 125 k-points): 31 s on 16 vCPUs (Intel Xeon).", "Its runs, timed or not, include those on the perfect crystal, and the semilocal search for the defect's structures."]}}